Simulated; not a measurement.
{"series": "The size of Ge on a site of Al in metals", "what_changes": "the host", "about": "These values are gathered from the members' own records, and the series may have further members that aren't given here. A pair of members is compared in the methods that have both. The methods disagree on it if two put it in opposite orders, each by more than any stated margin, and it's otherwise too close to tell if one is within that margin. Signs are counted likewise. A percentage is null where the mean size is within the margin. Agreement between methods doesn't show that they're right.", "quantities": [{"quantity": "the relaxation volume, in Å³", "methods_and_checks": ["Plane-wave PAW DFT, from supercells' stresses, with each method on its own lattice. On about 4×4×4 k-points the main method (PBEsol, or RPBE in Fe, Co and Ni) missed 63 measured volumes of solutes and vacancies in elemental metals by just over 25% of their mean size on average, with every clear sign right, which narrowly fails a mark that was set beforehand. It was worst in iron and for both vacancies that were checked, whose contractions came out about twice the measured ones. No compound was checked. The series' departures from straight lines depend on the k-mesh, and are unsure."], "members": [{"member": "B2 NiAl", "PBEsol": 0.5, "r²SCAN": 0.5, "RPBE": 0.8}, {"member": "B2 RuAl", "PBEsol": 0.0, "r²SCAN": 0.0, "RPBE": 0.2}, {"member": "L1₂ Al3Sc", "PBEsol": -0.8, "r²SCAN": -0.9, "RPBE": 0.2}, {"member": "θ-phase CuAl2", "PBEsol": 0.9, "r²SCAN": 1.4, "RPBE": 1.4}], "agreement": {"margin": 0.7, "all methods": {"on_each_member's_sign": {"agree": 1, "disagree": 0, "too_close_to_tell": 3}, "on_each_pair's_order": {"agree": 2, "disagree": 0, "too_close_to_tell": 4}}, "r²SCAN against PBEsol": {"on_each_member's_sign": {"agree": 2, "disagree": 0, "too_close_to_tell": 2}, "on_each_pair's_order": {"agree": 4, "disagree": 0, "too_close_to_tell": 2}, "mean_difference": 0.1, "mean_absolute_difference_as_percent_of_the_mean_size": null, "mean_absolute_difference_in_changes_between_members_as_percent_of_their_mean_size": 32.1}, "RPBE against PBEsol": {"on_each_member's_sign": {"agree": 1, "disagree": 0, "too_close_to_tell": 3}, "on_each_pair's_order": {"agree": 2, "disagree": 0, "too_close_to_tell": 4}, "mean_difference": 0.5, "mean_absolute_difference_as_percent_of_the_mean_size": null, "mean_absolute_difference_in_changes_between_members_as_percent_of_their_mean_size": 46.4}}}]}